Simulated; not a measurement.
{"formula": "Th5Pb3", "space_group": "P6_3/mcm", "property": "plasma frequency and Fermi velocity", "method": {"name": "r²SCAN", "program": "The DFT code and BoltzTraP2 26.3.1", "known_error": "In our tests on 28 metals, its plasma frequencies missed the measured ones by 13% in the median and were mostly too high, most of all in the magnets Fe and FeSn, at 1.7 and 2.6 times the measured."}, "notes": ["BoltzTraP2 interpolated the bands from 264 irreducible k-points. The sums over the Fermi surface are at 300 K, without spin–orbit coupling. The plasma frequency is Drude's, unscreened. All electrons are taken to have one mean free path λ, which isn't calculated. Correlations that make electrons heavier are left out."], "structure": {"cell": {"a": 9.545, "c": 6.528}, "sites": [["Th", "4d", "1/3", "2/3", 0], ["Th", "6g", 0.2548, 0, 0.25], ["Pb", "6g", 0.6141, 0, 0.25]], "relaxed_in": "r²SCAN", "starting_structure": "a calculated one from the Materials Project"}, "values": {"plasma_frequency_eV": 2.6, "rms_fermi_velocity_1e5_m_per_s": 3.78, "resistivity_times_mean_free_path_1e-16_ohm_m2": 30.7, "lowest_plasma_frequency_eV": 2.21, "highest_plasma_frequency_eV": 3.24, "resistivity_times_mean_free_path_along_best_axis_1e-16_ohm_m2": 21.4, "resistivity_times_mean_free_path_along_worst_axis_1e-16_ohm_m2": 39.4}, "ground_state": {"method": "r²SCAN", "program": "dft", "energy_above_hull_meV_per_atom": 30, "magnetic_order": "none"}, "notes_on_the_results": {"notes": ["The plasma frequency is 2.21 eV in the ab plane and 3.24 along c, with a root mean square of 2.60. On their own k-mesh, these sums have 0.58 states per eV and atom at the Fermi level.", "The resistivity times λ is 39.4 × 10⁻¹⁶ Ω m² in the ab plane and 21.4 along c, with a harmonic mean of 30.7."]}, "run_times": {"this_property": ["r²SCAN single point with band energies, 7 runs (16 atoms, 96 k-points): from 15 s (bands at 20 k-points) to 66 s (bands at 320 k-points) on 16 vCPUs (AMD EPYC), summing to 5.0 min.", "BoltzTraP2, band interpolation and Boltzmann transport, 4 runs (16 atoms): from 2 s (10 bands, 20 irreducible k-points) to 4 s (10 bands, 264 irreducible k-points) on 4 vCPUs (Intel Xeon), summing to 11 s.", "Together these used 80 vCPU-minutes."]}}